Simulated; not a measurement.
{"formula": "BaMg7Ag5", "space_group": "Imm2", "property": "orbital make-up of the electronic states", "method": {"name": "r²SCAN, with Löwdin's projections of the states", "program": "our DFT code", "known_error": "In our tests on 61 crystals, our DFT code and VASP agreed within 0.05 eV on a centre and 1 point on a share nine times in ten, but another choice of orbitals often changes a share by 10 to 60% of itself, and typically moves a centre by 0.1 eV, or by 0.3 for an early metal's d and 0.7 for a metal's p."}, "notes": ["Our DFT code projects the states on free atoms' orbitals, made orthogonal by Löwdin's method, and our own script averages over energy, so counts and shares are approximate.", "A shell's centre is the mean energy of the middle 80% of its filled states, over all its element's atoms, and its marks are the means around their 10% and 90% points. Its count includes its share of the bonds, so a formally empty shell has one too.", "Energies are from the Fermi level, and states are counted down to −12 eV, or −17 for Ba 5p. A shell may have gaps between its marks, so its centre is a mean and needn't be a level. Weight in a distant band can pull a mark far out, and the centre too.", "Densities of states are of both spins, and are converged to about 5%, except beside narrow peaks and in dips. Those at the Fermi level are averaged over about 0.1 eV, so beside a steep edge they take in its tail.", "The empty d shell of Ba is projected on for the shares, and not for the counts.", "The d shell of Ba is wide enough to take in part of the neighbours' states, so its weight at the Fermi level can be too high.", "These states are calculated without spin–orbit coupling, which would split Ba 5p."], "caution": "Some of these results are doubtful; see the notes after them.", "values": {"filled_shells": {"Ba 5p": {"electrons_per_atom": 6.0, "centre_eV": -13.71, "lower_mark_eV": -13.7, "upper_mark_eV": -13.7}, "Ag 4d": {"electrons_per_atom": 9.9, "centre_eV": -5.09, "lower_mark_eV": -5.9, "upper_mark_eV": -4.3}}, "states_at_the_fermi_level_per_eV_per_atom": 0.45, "mean_states_per_eV_per_atom_in_ranges_from_the_fermi_level": {"−1.5 to 0 eV": 0.38, "−0.3 to 0 eV": 0.45, "0 to 0.3 eV": 0.53, "0 to 1.5 eV": 0.38}, "shares_at_the_fermi_level_percent": {"Ba 5d": 26, "Ag 4d": 3, "the rest": 71}, "states_at_the_fermi_level_per_eV_per_atom_of_its_element": {"Ba 5d": 1.53, "Ag 4d": 0.041}}, "structure": {"cell": {"a": 5.641, "b": 10.081, "c": 9.903}, "sites": [["Ba", "2a", 0, 0, 0], ["Mg", "2a", 0, 0, 0.3404], ["Mg", "2a", 0, 0, 0.6418], ["Mg", "2b", 0, 0.5, 0.2614], ["Mg", "4d", 0, 0.2835, 0.4937], ["Mg", "4d", 0, 0.3513, 0.9774], ["Ag", "2b", 0, 0.5, 0.7144], ["Ag", "8e", 0.2494, 0.2548, 0.2396]], "relaxed_in": "r²SCAN", "starting_structure": "a calculated one from the Alexandria database"}, "ground_state": {"method": "r²SCAN", "program": "our DFT code", "energy_above_hull_meV_per_atom": 57, "magnetic_order": "none"}, "notes_on_the_results": {"notes": ["Within 1.5 eV of the Fermi level the density of states, per eV and atom and averaged over about 0.1 eV, is highest (0.57) at +0.25 eV. It stays above half of that from −1.98 to +0.93 eV, which reaches beyond those 1.5 eV. Within 1.5 eV of the Fermi level it is lowest (0.27) at +1.05 eV.", "The rest of the states lies in shells that aren't named, such as most elements' outer s, or in no orbital, as between the atoms. At the Fermi level it is so large that the named shells are a poor description. Most metals' empty p shells aren't projected on, so their neighbours' counts and shares take in part of that weight."]}, "run_times": {"this_property": ["Our DFT code, r²SCAN single point with density of states, 2 runs (13 atoms, 7×7×7 k-mesh, 14×14×14 k-mesh for the density of states): 3.8 to 3.9 min each on 16 vCPUs (Intel Xeon).", "Of these, the runs added for the analysis of the shells (methods run: r²SCAN) used 62 vCPU-minutes.", "Of these, the runs added for the analysis of the Fermi level (methods run: r²SCAN) used 60 vCPU-minutes.", "A calculation may also rest on runs that weren't added for it."]}}